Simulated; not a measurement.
{"formula": "Na4CeIn3S8", "space_group": "R-3m", "property": "electric field gradients and quadrupole couplings", "method": {"name": "r²SCAN", "program": "dft", "known_error": "These runs use the DFT code's usual PAW data, as the ground state did."}, "notes": ["The gradients are for atoms at rest. Vzz is the tensor's principal value of largest size. A coupling is the size of eQVzz/h, for the isotope's tabulated quadrupole moment Q (Stone, IAEA, INDC(NDS)-0833, 2021). A site's number counts its element's sites in the structure's order.", "Spin–orbit coupling is left out, which can move the gradients at and beside Ce and In. In our tests it moved some heavy elements' by next to nothing, and Bi's in Bi₂Se₃ by over half.", "The gradients are those of the magnetic state, whose order, uneven filling of the orbitals or slight distortion can give a site a gradient or an asymmetry that the structure's symmetry forbids. Where it makes a site's atoms differ, the largest is given. An NQR line leaves out the hyperfine field of that order, which would split it.", "The remaining notes are on the crystal's structure and ground state.", "r²SCAN leaves the 4f electron of trivalent Ce at the Fermi level, which can make an insulator a metal. A partly filled 4f shell has several states in r²SCAN, and a calculation can end in one that is up to 0.1 eV per atom above the lowest.", "r²SCAN can give a metal moments that are too large, or that the real one lacks, and can choose the wrong order."], "caution": "Some of these results are doubtful; see the notes after them.", "values": {"sites": {"Na1": {"Vzz_1e21_V_per_m2": -0.44, "asymmetry": 0.0, "isotope": "23Na", "quadrupole_coupling_size_MHz": 1.1, "highest_NQR_line_MHz": 0.55}, "Na2": {"Vzz_1e21_V_per_m2": 0.18, "asymmetry": 0.87, "isotope": "23Na", "quadrupole_coupling_size_MHz": 0.456, "highest_NQR_line_MHz": 0.255}, "Ce": {"Vzz_1e21_V_per_m2": null}, "In": {"Vzz_1e21_V_per_m2": -1.71, "asymmetry": 0.21, "Vzz_axis": "at 42° to its shortest bond (to S)", "isotope": "115In", "quadrupole_coupling_size_MHz": 31.9, "highest_NQR_line_MHz": 5.3}, "S1": {"Vzz_1e21_V_per_m2": -3.45, "asymmetry": 0.0, "isotope": "33S", "quadrupole_coupling_size_MHz": 5.78, "highest_NQR_line_MHz": 2.89}, "S2": {"Vzz_1e21_V_per_m2": -8.07, "asymmetry": 0.38, "isotope": "33S", "quadrupole_coupling_size_MHz": 13.5, "highest_NQR_line_MHz": 6.93}}}, "structure": {"cell": {"a": 7.793, "c": 20.055}, "sites": [["Na", "3a", 0, 0, 0], ["Na", "9e", 0.5, 0, 0], ["Ce", "3b", 0, 0, 0.5], ["In", "9d", 0.5, 0, 0.5], ["S", "6c", 0, 0, 0.2382], ["S", "18h", 0.1588, 0.8412, 0.0902]], "relaxed_in": "r²SCAN", "starting_structure": "a calculated one from the Alexandria database"}, "ground_state": {"method": "r²SCAN", "program": "dft", "energy_above_hull_meV_per_atom": 34, "magnetic_order": "ferromagnetic", "kind_of_order_is_decided_in_this_method": false}, "notes_on_the_results": {"notes": ["In 10²¹ V/m², Vzz comes out as +2.3 (asymmetry 0.00) at Ce. That isn't given as a value, since the f shell may be partly filled, and this calculation can't be relied on for which of its orbitals are filled.", "By Löwdin's projections in the DFT code, In's p orbital along the axis of Vzz holds 0.51 electrons, and the two across it 0.52 each on average. These counts move charge from anions to cations, so they compare only between sites with like neighbours, and to about 0.03 electron. In our tests an imbalance of under 0.2 electron followed the gradient poorly.", "At Na1, Na2, S1 and S2, a coarser mesh of k-points may change the gradient by up to a quarter, or by 0.04 × 10²¹ V/m² where it is small.", "Where the asymmetry is near 1, Vzz's sign and axis say little.", "The remaining notes are on the crystal's structure and ground state.", "The magnetic order is undecided, since the lowest states are too close to rank with confidence. The spins lie 7.8 Å or more apart and hardly couple, so they would be paramagnetic at all but the lowest temperatures.", "The ground state's Fermi level lies above a gap of about 2.0 eV, with 1 electron between them for every 16 atoms."]}, "run_times": {"this_property": ["r²SCAN single point with electric field gradients (16 atoms, 8×8×8 k-mesh, spin-polarised): 2.8 min on 4 vCPUs (Intel Xeon).", "r²SCAN single point with electric field gradients on a coarser k-mesh as a check (16 atoms, 320 k-points, spin-polarised): 96 s on 4 vCPUs (Intel Xeon).", "r²SCAN single point (16 atoms, 700 k-points, spin-polarised): 89 s on 16 vCPUs (Intel Xeon).", "Together these used 41 vCPU-minutes."]}}